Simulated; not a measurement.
{"series": "Wet etching by H₂O₂, keeping its O–O bond, with 3 further water molecules: M(OH)F(H₂O)–NHM(OH)₂(H₂O)", "what_changes": "the element M", "about": "These values are gathered from the members' own records, and the series may have further members that aren't given here. A pair of members is compared in the methods that have both. The methods disagree on it if two put it in opposite orders, each by more than any stated margin, and it's otherwise too close to tell if one is within that margin. Signs are counted likewise. A percentage is null where the mean size is within the margin. Agreement between methods doesn't show that they're right.", "quantities": [{"quantity": "the free-energy barrier at 25 °C, in kJ/mol, as the largest rise from the separate reactants, their complex or an intermediate", "methods_and_checks": ["Each cluster is a free molecule, whose name gives the bond that breaks after a dash, or as atoms 1 and 2 of its SMILES, and one step's rate isn't a film's etch rate. The functionals' values are def2-TZVPD single points by PySCF 2.15.1, in SMD water unless another continuum is named, on B3LYP-D4's structures, which a learned potential proposed, and with B3LYP-D4's vibrations. Any CCSD(T) is Psi4 1.11's DLPNO, with MP2's correction to the basis limit and ωB97M-V's solvation. The separate reactants are the cluster alone, and the etchant with its waters, each at 1 mol/L but for water, which is pure. Every method's barrier is along the path whose top is the lowest found by ωB97M-V, though it may start from a minimum beside that path, and every method's highest free energy is on that same path, which needn't be the lowest by the other methods. These calculations missed their check against measurements. ωB97M-V's barriers are 13 kJ/mol (17%) off on average for molecules in water, and order 49 of 53 clearly different pairs rightly, but its differences are about as far off as the measured ones are large. Against films' etch rates it's 27 kJ/mol (30%) off for Si, Ge and their compounds, and 44 (54%) too low for metals' oxides. It orders only 24 of 35 clear pairs of films rightly, and wrongly makes nitride faster than silica in dilute HF, and Ge slower than Si in H₂O₂.", "A metal starts with at most four neighbours here, fewer than it has in many solids, and so may react far more easily than its film. Its levels include its uptake of water, which is taken to be fast, so they aren't like for like with a nonmetal's. It can take up only the case's own few waters, which it shares with any second metal, so it may still have too few."], "members": [{"member": "Ga(OH)F(H₂O)–NHGa(OH)₂(H₂O)", "note": "Binding first. The cluster's form has NH₂(Ga)(Ga) and OH(Ga) in place of the named form's NH(Ga)(Ga) and OH₂(Ga), since none was found that is clearly lower by ωB97M-V.", "ωB97M-V": 67.3, "PBE0-D3(BJ)": 75.0, "r²SCAN-D4": 70.0, "LC-ωPBE-D3(BJ)": 77.0, "ωB97M-V in C-PCM": 65.4}, {"member": "In(OH)F(H₂O)–NHIn(OH)₂(H₂O)", "note": "Binding first. The cluster's form has NH₂(In)(In) and OH(In) in place of the named form's NH(In)(In) and OH₂(In), since none was found that is clearly lower by ωB97M-V.", "ωB97M-V": 69.7, "PBE0-D3(BJ)": 61.5, "r²SCAN-D4": 62.5, "LC-ωPBE-D3(BJ)": 69.4, "ωB97M-V in C-PCM": 71.9}, {"member": "Sc(OH)F(H₂O)–NHSc(OH)₂(H₂O)", "note": "Binding first. The cluster's form has NH₂(Sc)(Sc) and OH(Sc) in place of the named form's NH(Sc)(Sc) and OH₂(Sc), since none was found that is clearly lower by ωB97M-V.", "ωB97M-V": 54.7, "PBE0-D3(BJ)": 45.6, "r²SCAN-D4": 45.2, "ωB97M-V in C-PCM": 51.7}]}, {"quantity": "the path's highest free energy above the separate reactants at 25 °C, in kJ/mol", "methods_and_checks": ["Each cluster is a free molecule, whose name gives the bond that breaks after a dash, or as atoms 1 and 2 of its SMILES, and one step's rate isn't a film's etch rate. The functionals' values are def2-TZVPD single points by PySCF 2.15.1, in SMD water unless another continuum is named, on B3LYP-D4's structures, which a learned potential proposed, and with B3LYP-D4's vibrations. Any CCSD(T) is Psi4 1.11's DLPNO, with MP2's correction to the basis limit and ωB97M-V's solvation. The separate reactants are the cluster alone, and the etchant with its waters, each at 1 mol/L but for water, which is pure. Every method's barrier is along the path whose top is the lowest found by ωB97M-V, though it may start from a minimum beside that path, and every method's highest free energy is on that same path, which needn't be the lowest by the other methods. These calculations missed their check against measurements. ωB97M-V's barriers are 13 kJ/mol (17%) off on average for molecules in water, and order 49 of 53 clearly different pairs rightly, but its differences are about as far off as the measured ones are large. Against films' etch rates it's 27 kJ/mol (30%) off for Si, Ge and their compounds, and 44 (54%) too low for metals' oxides. It orders only 24 of 35 clear pairs of films rightly, and wrongly makes nitride faster than silica in dilute HF, and Ge slower than Si in H₂O₂.", "A metal starts with at most four neighbours here, fewer than it has in many solids, and so may react far more easily than its film. Its levels include its uptake of water, which is taken to be fast, so they aren't like for like with a nonmetal's. It can take up only the case's own few waters, which it shares with any second metal, so it may still have too few."], "members": [{"member": "Ga(OH)F(H₂O)–NHGa(OH)₂(H₂O)", "ωB97M-V": 62.7, "PBE0-D3(BJ)": 70.4, "r²SCAN-D4": 51.7, "LC-ωPBE-D3(BJ)": 77.0, "ωB97M-V in C-PCM": 53.8}, {"member": "In(OH)F(H₂O)–NHIn(OH)₂(H₂O)", "ωB97M-V": 27.5, "PBE0-D3(BJ)": 32.7, "r²SCAN-D4": 3.2, "LC-ωPBE-D3(BJ)": 38.1, "ωB97M-V in C-PCM": 4.3}, {"member": "Sc(OH)F(H₂O)–NHSc(OH)₂(H₂O)", "ωB97M-V": -41.3, "LC-ωPBE-D3(BJ)": -32.2, "ωB97M-V in C-PCM": -63.5}]}, {"quantity": "the free energy of the whole reaction with the neutral reagent, between separate molecules with no explicit water at 25 °C, in kJ/mol", "methods_and_checks": ["Each cluster is a free molecule, whose name gives the bond that breaks after a dash, or as atoms 1 and 2 of its SMILES, and one step's rate isn't a film's etch rate. The functionals' values are def2-TZVPD single points by PySCF 2.15.1, in SMD water unless another continuum is named, on B3LYP-D4's structures, which a learned potential proposed, and with B3LYP-D4's vibrations. Any CCSD(T) is Psi4 1.11's DLPNO, with MP2's correction to the basis limit and ωB97M-V's solvation. The separate reactants are the cluster alone, and the etchant with its waters, each at 1 mol/L but for water, which is pure.", "Against eight measured equilibria, ωB97M-V's net reactions are 28 kJ/mol (109%) too favourable for the four in which HF replaces a borate's OH, and 6 (47%) off on average for the rest."], "members": [{"member": "Ga(OH)F(H₂O)–NHGa(OH)₂(H₂O)", "note": "The form of [OH][Ga]([OH])(<-[OH2])[NH][Ga]([OH])(<-[OH2])[F] that is used has NH₂(Ga)(Ga) and OH(Ga) in place of the named form's NH(Ga)(Ga) and OH₂(Ga), since none was found that is clearly lower by ωB97M-V. The form of [NH2][Ga]([OH])([OH])<-[OH2] that is used has NH₃(Ga) and OH(Ga) in place of the named form's NH₂(Ga) and OH₂(Ga), since none was found that is clearly lower by ωB97M-V.", "ωB97M-V": 9.2, "PBE0-D3(BJ)": 17.0, "r²SCAN-D4": 9.6, "LC-ωPBE-D3(BJ)": 14.9, "CCSD(T)": 6.3, "ωB97M-V in C-PCM": 14.8}, {"member": "In(OH)F(H₂O)–NHIn(OH)₂(H₂O)", "note": "The form of [OH][In]([OH])(<-[OH2])[NH][In]([OH])(<-[OH2])[F] that is used has NH₂(In)(In) and OH(In) in place of the named form's NH(In)(In) and OH₂(In), since none was found that is clearly lower by ωB97M-V. The form of [NH2][In]([OH])([OH])<-[OH2] that is used has NH₃(In) and OH(In) in place of the named form's NH₂(In) and OH₂(In), since none was found that is clearly lower by ωB97M-V.", "ωB97M-V": 20.6, "PBE0-D3(BJ)": 26.6, "r²SCAN-D4": 17.1, "LC-ωPBE-D3(BJ)": 26.4, "CCSD(T)": 20.5, "ωB97M-V in C-PCM": 24.3}, {"member": "Sc(OH)F(H₂O)–NHSc(OH)₂(H₂O)", "note": "The form of [OH][Sc]([OH])(<-[OH2])[NH][Sc]([OH])(<-[OH2])[F] that is used has NH₂(Sc)(Sc) and OH(Sc) in place of the named form's NH(Sc)(Sc) and OH₂(Sc), since none was found that is clearly lower by ωB97M-V. The form of [NH2][Sc]([OH])([OH])<-[OH2] that is used has NH₃(Sc) and OH(Sc) in place of the named form's NH₂(Sc) and OH₂(Sc), since none was found that is clearly lower by ωB97M-V.", "ωB97M-V": -64.2, "PBE0-D3(BJ)": -55.6, "r²SCAN-D4": -68.7, "LC-ωPBE-D3(BJ)": -57.8, "CCSD(T)": -65.4, "ωB97M-V in C-PCM": -62.6}], "agreement": {"margin": 4.0, "all methods": {"on_each_member's_sign": {"agree": 3, "disagree": 0}, "on_each_pair's_order": {"agree": 3, "disagree": 0}}, "PBE0-D3(BJ) against ωB97M-V": {"on_each_member's_sign": {"agree": 3, "disagree": 0}, "on_each_pair's_order": {"agree": 3, "disagree": 0}, "mean_difference": 7.47, "mean_absolute_difference_as_percent_of_the_mean_size": 23.8, "mean_absolute_difference_in_changes_between_members_as_percent_of_their_mean_size": 3.1}, "r²SCAN-D4 against ωB97M-V": {"on_each_member's_sign": {"agree": 3, "disagree": 0}, "on_each_pair's_order": {"agree": 3, "disagree": 0}, "mean_difference": -2.53, "mean_absolute_difference_as_percent_of_the_mean_size": 8.9, "mean_absolute_difference_in_changes_between_members_as_percent_of_their_mean_size": 5.8}, "LC-ωPBE-D3(BJ) against ωB97M-V": {"on_each_member's_sign": {"agree": 3, "disagree": 0}, "on_each_pair's_order": {"agree": 3, "disagree": 0}, "mean_difference": 5.97, "mean_absolute_difference_as_percent_of_the_mean_size": 19.0, "mean_absolute_difference_in_changes_between_members_as_percent_of_their_mean_size": 0.8}, "CCSD(T) against ωB97M-V": {"on_each_member's_sign": {"agree": 3, "disagree": 0}, "on_each_pair's_order": {"agree": 3, "disagree": 0}, "mean_difference": -1.4, "mean_absolute_difference_as_percent_of_the_mean_size": 4.5, "mean_absolute_difference_in_changes_between_members_as_percent_of_their_mean_size": 3.3}, "ωB97M-V in C-PCM against ωB97M-V": {"on_each_member's_sign": {"agree": 3, "disagree": 0}, "on_each_pair's_order": {"agree": 3, "disagree": 0}, "mean_difference": 3.63, "mean_absolute_difference_as_percent_of_the_mean_size": 11.6, "mean_absolute_difference_in_changes_between_members_as_percent_of_their_mean_size": 4.7}}}]}